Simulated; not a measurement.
{"formula": "RbMnF4", "space_group": "P2_1/c", "property": "electronic permittivity and Born charges", "method": {"name": "HSE06 perturbation theory, with the ions held, on the structure from r²SCAN+U (U = 1.7 eV on Mn), in its magnetic order", "program": "dft", "known_error": "In our tests of HSE06 on 15 magnetic insulators, beside four in which it gave no value or didn't finish, the electronic permittivity was typically 6% from the measured one, and no crystal's mean error was much over 10%, except in two compounds of Eu, whose values were 20 and 51% too high."}, "notes": ["The indices and the reflectance, at normal incidence, hold well below the gap and above the vibrations, and the polarisability is by Clausius and Mossotti's relation. A single permittivity is a mean over directions, and the single index and the reflectance follow from the mean electronic permittivity. The principal indices are listed lowest first, and the birefringence is their spread.", "Tensors have x along a and y in the plane of a and b, and a Born tensor is that of the atom at its site's listed position, with a row for each direction of the field. An element's sites are numbered in the structure's order.", "The structure's stability wasn't tested in HSE06.", "The remaining notes are on the crystal's structure and ground state.", "In our tests on five chlorides and bromides, the gap in r²SCAN with a U was up to 1.5 eV too narrow. We have tested no fluoride, whose gap may be several eV too narrow.", "r²SCAN+U can choose the wrong magnetic order, or give one to a crystal that really has none."], "caution": "The crystal's structure or ground state is in some doubt; see the notes after the results.", "structure": {"cell": {"a": 6.018, "b": 7.799, "c": 7.845, "beta": 90.85}, "sites": [["Rb", "4e", 0.4819, 0.2051, 0.247], ["Mn", "2a", 0, 0, 0], ["Mn", "2c", 0, 0, 0.5], ["F", "4e", 0.08, 0.515, 0.2329], ["F", "4e", 0.0997, 0.2305, 0.0014], ["F", "4e", 0.2857, 0.5533, 0.9473], ["F", "4e", 0.2848, 0.5668, 0.5461]], "relaxed_in": "r²SCAN+U (U = 1.7 eV on Mn)", "starting_structure": "a measured one from the Crystallography Open Database"}, "values": {"electronic_permittivity": 2.3, "refractive_index": 1.52, "principal_refractive_indices": [1.507, 1.513, 1.528], "birefringence": 0.02, "reflectance_below_the_gap": 0.042, "electronic_polarisability_Å3_per_formula_unit": 6.64, "electronic_permittivity_tensor": [[2.32, 0, 0.02], [0, 2.27, 0], [0.02, 0, 2.3]], "born_charges_e": [{"site": "Rb", "mean": 1.29, "tensor": [[1.4, 0.16, 0], [0.06, 1.21, 0.03], [0.03, -0.02, 1.25]]}, {"site": "Mn1", "mean": 3.15, "tensor": [[3.19, 0.01, 0.19], [0.17, 3.28, -0.03], [0.06, -0.01, 2.98]]}, {"site": "Mn2", "mean": 3.15, "tensor": [[3.16, -0.19, -0.07], [-0.05, 2.94, 0], [0.09, -0.02, 3.34]]}, {"site": "F1", "mean": -1.14, "tensor": [[-0.66, 0.01, -0.1], [0.01, -0.68, -0.03], [-0.15, -0.04, -2.08]]}, {"site": "F2", "mean": -1.14, "tensor": [[-0.72, -0.16, -0.01], [-0.21, -2.0, 0.01], [0, -0.01, -0.71]]}, {"site": "F3", "mean": -1.08, "tensor": [[-1.6, -0.2, 0.26], [-0.23, -0.86, 0.02], [0.27, 0.03, -0.77]]}, {"site": "F4", "mean": -1.08, "tensor": [[-1.59, -0.27, -0.22], [-0.31, -0.79, -0.03], [-0.23, -0.03, -0.85]]}]}, "ground_state": {"method": "r²SCAN+U", "program": "dft", "energy_above_hull_meV_per_atom": 0, "magnetic_order": "ferromagnetic", "kind_of_order_is_decided_in_this_method": false}, "notes_on_the_results": {"notes": ["The remaining notes are on the crystal's structure and ground state.", "The magnetic order is undecided, since the lowest states are too close to rank with confidence."]}, "run_times": {"this_property": ["HSE06 single point (24 atoms, 16 k-points, spin-polarised): 3.5 min on 16 vCPUs (AMD EPYC).", "HSE06 DFPT permittivity and Born charges with their ground state (24 atoms, 16 k-points, further k-points of its own for the field's response, spin-polarised): 6.3 min on 32 vCPUs (AMD EPYC).", "Together these used 4.3 vCPU-hours."]}}